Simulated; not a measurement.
{"formula": "Ba3ZnON2", "space_group": "P4/mmm", "property": "point defect", "of": {"defect": "Li on Zn's site"}, "method": {"name": "HSE06 supercell at one k-point, with the atoms held where r²SCAN left them after a search in PBEsol, and corrected for its size", "program": "VASP 6.6.1, with our DFT code for the band gap and the permittivities, and pydefect 0.10.1 for the correction"}, "notes": ["Charges from +1 to −1 were calculated, in a supercell of 56 atoms whose images lie 11.6 Å apart. There, at one mean-value k-point, away from Γ, VASP relaxed nine defect structures with PBEsol, and then, with r²SCAN, the best at each charge that the defect held. A relaxation stops, often at its first step in the second functional, once it is predicted to gain under 4 meV more in the first or 8 meV in the second, and that gain is counted. One that runs out of steps may have up to 50 meV left. The size correction (after Kumagai and Oba) uses a static permittivity of 53 to 56 by axis.", "Only the nearest neighbours are listed, so longer bonds may be left out."], "structure": {"cell": {"a": 4.107, "c": 9.167}, "sites": [["Ba", "1a", 0, 0, 0], ["Ba", "2h", 0.5, 0.5, 0.2818], ["Zn", "1b", 0, 0, 0.5], ["O", "1c", 0.5, 0.5, 0], ["N", "2g", 0, 0, 0.3011]], "relaxed_in": "r²SCAN", "starting_structure": "a calculated one from the Materials Project"}, "values": {"host_band_gap_eV": 1.29, "stable_charges": [0, -1], "transition_levels": [{"charges": "0/-1", "above_valence_band_eV": 0.33, "below_conduction_band_eV": 0.96}]}, "ground_state": {"method": "r²SCAN", "program": "our DFT code", "energy_above_hull_meV_per_atom": 9, "magnetic_order": "none"}, "notes_on_the_results": {"notes": ["VASP then ran HSE06 on two of the defect's structures and on the perfect cell, with the atoms held. Those are the states that were stable in r²SCAN or might become so, and the hybrid hasn't tested any other charge. The valence-band top is the perfect cell's highest level, moved by r²SCAN's step from its k-point to the true top, and the gap of 1.3 eV is HSE06's by our DFT code.", "As the Fermi level rises through the gap, the defect's charge goes from 0 to −1. (0/−1) lies 0.33 eV above the valence-band top and 0.96 eV below the conduction-band bottom. No positive state was found to be stable in the gap.", "Counting from the valence-band top, the study from r²SCAN's energies, in the same gap, has (0/−1) shallow, under 0.01 eV from the valence-band top by a hydrogen-like model.", "At a charge of −1, it has 2 N at 1.92 Å, where Zn had 2 N at 1.82 Å. At a charge of 0, with one unpaired electron and 71% of the atoms' spin on two N, it has 2 N at 1.91 Å, where Zn had 2 N at 1.82 Å.", "The remaining notes are on the crystal's structure and ground state.", "At its size, the gap in r²SCAN is typically 20 to 40% too narrow, by our tests, and can be under half the real one."], "on_the_method": {"known_error": "Only two deep acceptors' levels were checked, which were 0.06 and 0.13 eV deeper than measured."}}, "run_times": {"this_property": ["Our DFT code, r²SCAN single point (7 atoms, 64 k-points): 7 s on 4 vCPUs (Intel Xeon).", "Our DFT code, HSE06 single point with band energies (7 atoms, 147 k-points, bands at 2 k-points): 57 s on 16 vCPUs (Intel Xeon).", "Our DFT code, r²SCAN single point with band energies (7 atoms, 128 k-points, bands at 4 k-points): 9 s on 4 vCPUs (Intel Xeon).", "Our DFT code, r²SCAN DFPT Γ-point phonons, permittivity and Born charges with their ground state (7 atoms, 256 k-points, further k-points of its own for the field's response): 50 s on 16 vCPUs (AMD EPYC).", "Our DFT code, r²SCAN DFPT Γ-point phonons with their ground state (7 atoms, 968 k-points): 51 s on 16 vCPUs (AMD EPYC).", "pydefect, finite-size charge corrections, 9 runs: 2 to 3 s each on 4 vCPUs, summing to 19 s.", "Its runs, timed or not, include those on the perfect crystal, and the semilocal search for the defect's structures."]}}